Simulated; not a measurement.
{"formula": "K2ScNpSe4", "space_group": "P2/m", "property": "relaxed structure and formation energy", "method": {"name": "r²SCAN+rVV10", "program": "dft", "known_error": "On compounds of Pa to Cm in our tests, with or without rVV10, it missed over 50 measured formation enthalpies by 0.07 to 0.08 eV per atom and 147 volumes by 2.2% on average."}, "notes": ["A learned potential took the relaxation's first steps, and DFT finished it. No distortion of lower symmetry was looked for, except any that an order of spins or orbitals brings, so the crystal may be unstable against one.", "The hull is built from a list of measured and predicted phases of these elements, in the same method. Most of those were relaxed by a learned potential and then loosely by DFT, which in a few left the potential's cell as it was.", "In our tests the cohesive energies of 22 transition metals missed by 0.4 eV per atom on average, and a compound carries its elements' errors in proportion.", "In our tests the cohesive energies of Th to Cm missed by up to 1 eV per atom.", "A label such as K1 counts that element's sites, in the structure's order.", "The formation energy is relative to bcc K, hcp Sc (ferromagnetic in r²SCAN+rVV10, unlike the real metal; the moments lower that metal by about 40 meV per Sc atom), α-Np and trigonal Se.", "Our list of phases has no other structure of this formula, so none was compared.", "A partly filled 5f shell has several states in r²SCAN, and a calculation can end in one that is up to 0.1 eV per atom above the lowest, with another gap and another ranking of the magnetic orders.", "The moments on neptunium are the spins alone, without the orbital moment, which opposes the spin and is usually as large or larger. The real moments on neptunium, and their order, may be quite different, or they may vanish.", "Neptunium has no stable isotope, so this crystal is radioactive.", "r²SCAN+rVV10 can choose the wrong magnetic order, or give one to a crystal that really has none."], "caution": "Some of these results are doubtful; see the notes after them.", "values": {"formation_energy_eV_per_atom": -1.828, "energy_above_hull_meV_per_atom": 21, "cohesive_energy_eV_per_atom": 4.55, "band_gap_eV": 0.39, "gap_is_direct": false, "least_direct_gap_eV": 0.41, "density_g_per_cm3": 5.01, "volume_Å3_per_atom": 28.03, "magnetic_order": "ferromagnetic", "kind_of_order_is_decided_in_this_method": false, "net_moment_μB_per_formula_unit": 4.0, "dimensions_of_bonding": 3, "is_polar": false, "nearest_neighbours_Å": {"Sc–Se": 2.76, "Np–Se": 2.92, "K–Se": 3.21}, "neighbours": {"K1": "6 Se at 3.21 Å [KSe₆ octahedron, angles 76 to 104°]", "K2": "6 Se (4 at 3.33 and 2 at 3.34 Å) [KSe₆ octahedron, angles 77 to 103°]", "Sc": "6 Se (2 at 2.76 and 4 at 2.79 Å) [ScSe₆ octahedron, angles 84 to 96°]", "Np": "6 Se at 2.92 Å [NpSe₆ octahedron, angles 84 to 96°]", "Se1": "2 Sc at 2.79 Å, 1 Np at 2.92 Å and 3 K (1 at 3.21 and 2 at 3.33 Å)", "Se2": "1 Sc at 2.76 Å, 2 Np at 2.92 Å and 3 K (2 at 3.21 and 1 at 3.34 Å)"}, "lowest_mixture_of_other_formulas": [{"formula": "KNpSe2", "space_group": "R-3m", "share_of_atoms": 0.5, "formation_energy_eV_per_atom": -1.807, "structure_is_from": "Alexandria"}, {"formula": "KScSe2", "space_group": "R-3m", "share_of_atoms": 0.5, "formation_energy_eV_per_atom": -1.891, "structure_is_by_analogy": true}], "energy_above_that_mixture_meV_per_atom": 21}, "structure": {"cell": {"a": 7.177, "b": 4.14, "c": 7.914, "beta": 107.53}, "sites": [["K", "1a", 0, 0, 0], ["K", "1e", 0.5, 0.5, 0], ["Sc", "1f", 0, 0.5, 0.5], ["Np", "1g", 0.5, 0, 0.5], ["Se", "2m", 0.2184, 0, 0.7011], ["Se", "2n", 0.2469, 0.5, 0.2917]], "relaxed_in": "r²SCAN+rVV10", "before_relaxation": {"source": "a calculated one from the Alexandria database", "space_group": "P2/m", "cell": {"a": 7.167, "b": 4.155, "c": 8.02, "beta": 107.37}, "sites": [["K", "1a", 0, 0, 0], ["K", "1e", 0.5, 0.5, 0], ["Sc", "1f", 0, 0.5, 0.5], ["Np", "1g", 0.5, 0, 0.5], ["Se", "2m", 0.2204, 0, 0.6981], ["Se", "2n", 0.253, 0.5, 0.2964]]}}, "notes_on_the_results": {"notes": ["Through its 6 Se, Sc shares edges with 2 Sc and 4 Np. Through its 6 Se, Np shares edges with 4 Sc and 2 Np. That count leaves out K.", "The magnetic order is undecided, since the lowest states are too close to rank with confidence.", "The gap depends on the order: in r²SCAN+rVV10 and on the same k-points, another state, with opposed spins and no net moment, has a gap that is 0.09 eV wider.", "The band gap is indirect, from Γ to the zone-boundary point k = (0.5, 0.5, −0.5). Both edges of the gap belong to the majority spin. The least direct gap within one spin lies at Γ. r²SCAN puts the filled 5f levels of neptunium too high and the empty ones too low, so the real gap may be much wider than r²SCAN's. Here k is in the reciprocal axes of the conventional cell.", "Its bands and formation energy have no values with spin–orbit coupling, since the further runs for that didn't find the crystal's gap again, even without the coupling. In r²SCAN+rVV10 their gaps are none with it and 0.28 eV without it, on their own k-mesh."]}, "run_times": {"relaxation_and_ground_state": ["The learned potential PET-OMat, first guess at the structure, which DFT may not use (8 atoms): 8 s on 4 vCPUs (Intel Xeon).", "r²SCAN+rVV10 single point, 6 runs (8 atoms, spin-polarised): from 52 s (96 k-points, light settings) to 3.4 min (48 k-points) on 4 vCPUs (Intel Xeon), summing to 8.6 min.", "r²SCAN+rVV10 single point, 13 runs (spin-polarised): from 32 s (16 atoms, 48 k-points, light settings) to 13 min (16 atoms, 120 k-points) on 16 vCPUs, summing to 36 min.", "r²SCAN+rVV10 relaxation, 4 runs (spin-polarised): from 77 s (8 atoms, 240 k-points, 4 steps) to 4.1 min (16 atoms, 40 k-points, 2 steps) on 16 vCPUs, summing to 11 min.", "r²SCAN+rVV10 single point with band energies, 2 runs (8 atoms, 240 k-points, spin-polarised): 68 s (bands at 180 k-points) and 2.8 min (bands at 21 k-points) on 16 vCPUs (Intel Xeon).", "r²SCAN+rVV10 single point with band energies (8 atoms, 54 k-points, bands at 14 k-points, spin-polarised): 5.2 min on 4 vCPUs (Intel Xeon).", "r²SCAN+rVV10+SOC single point with band energies (8 atoms, 54 k-points, bands at 14 k-points): 3.3 min on 16 vCPUs (Intel Xeon).", "Together these used 16 vCPU-hours."]}}